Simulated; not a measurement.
{"formula": "BP", "space_group": "F-43m", "property": "sound speeds, the Debye temperature, and rough estimates of the thermal conductivity", "method": {"name": "Christoffel's equation for sound, starting from the crystal as relaxed in PBEsol", "program": "dft", "run_in": "PBEsol", "by_quantity": ["Debye temperature, longitudinal speed of sound, transverse speed of sound: PBEsol, from the elastic constants"], "in_general": "The elastic constants, from strained cells in the ground state's own method, give the speeds and the Debye temperature. Cahill's model gives the conductivity of a glass, and Slack's formula a rough one for the crystal, with no scattering calculated and the anharmonicity guessed from Poisson's ratio. In our test on 51 measured crystals, with r²SCAN's elastic constants, Slack's was typically off by a factor of 2.6, either way. The ground state's own program gives the stresses. Our own scripts fit the elastic constants to them, and apply the published formulas."}, "structure": {"cell": {"a": 4.52}, "sites": [["B", "4a", 0, 0, 0], ["P", "4c", 0.25, 0.25, 0.25]], "relaxed_in": "PBEsol", "starting_structure": "a measured one from the Crystallography Open Database"}, "values": {"longitudinal_sound_speed_of_a_polycrystal_in_km/s": 11.35, "shear_sound_speed_of_a_polycrystal_in_km/s": 7.37, "Debye_mean_of_the_sound_speeds_in_km/s": 8.06, "highest_sound_speed_in_any_direction_in_km/s": 11.82, "lowest_sound_speed_in_any_direction_in_km/s": 6.64, "acoustic_impedance_of_a_polycrystal_in_MRayl": 34.1, "Debye_temperature_from_the_elastic_constants_in_K": 1062, "least_lattice_thermal_conductivity_at_300_K_by_Cahill's_model_in_W/(m_K)": 1.65, "lattice_thermal_conductivity_at_300_K_by_Slack's_formula_in_W/(m_K)": 351.0}, "notes_on_the_results": {"notes": ["Sound, from the elastic constants by the DFT code's PBEsol: in a polycrystal 11.35 km/s lengthwise and 7.37 in shear, from a bulk modulus of 169 GPa, a shear modulus of 163 GPa and a density of 3.00 g/cm³. Its acoustic impedance is 34.1 MRayl.", "The three waves' speeds in km/s are 10.73, 7.90 and 7.90 along a. Over all directions they range from 6.64 to 11.82.", "Debye temperature: 1062 K, from a mean speed of 8.06 km/s, which is over the single crystal's directions and weights the slowest waves most.", "Cahill's model gives 1.65 W/(m K) at 300 K for the conductivity that its lattice would have as a glass, which is roughly the least that it could have.", "Slack's formula gives 350 W/(m K) at 300 K, for 2 atoms in the primitive cell and a Grüneisen parameter of 1.07, which is only guessed from Poisson's ratio, 0.14. No scattering of phonons was calculated."]}, "run_times": {"this_calculation": ["PBEsol relaxation in a fixed cell for the elastic constants, 2 runs (2 atoms, 9×9×9 k-mesh, 3 steps): 2 to 3 s each on 4 vCPUs (Intel Xeon)."]}}